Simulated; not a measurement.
{"property": "energy of a planar fault", "host": "GaN", "host_structure": "wurtzite", "fault": "I2 stacking fault on (0 0 0 1)", "condition": "−2% of biaxial strain", "series": ["The I2 stacking fault on (0 0 0 1) in wurtzite GaN, by biaxial strain"], "definition": "The energy is the excess over the perfect crystal, for each unit of the fault's area. The strain lies in the fault's plane, and the crystal is free along the normal.", "method": "r²SCAN, with plane waves and PAW, in a periodic cell of 36 atoms with no vacuum, and one fault in its 47 Å. The stacking defines the structure, so none was searched for. The atoms and the cell relaxed along the normal, keeping the threefold symmetry. The plane waves faded out smoothly about a cutoff of 510 eV, with Gaussian smearing of 0.01 eV, and energies are taken to zero width. It was relaxed on 9×9×1 k-points, and its energy is on 15×15×1. The DFT code's search for lower electronic states ran on each final structure, and included magnetic ones. HSE06, PBEsol and LDA repeated it as single points on r²SCAN's structures, at 480, 480 and 480 eV. The structures were scaled by 1.000 for PBEsol and 0.991 for LDA, which brings the pure host to that functional's own volume. HSE06 took the coarser mesh, and its energies add r²SCAN's change from that to the finer one. TASK gave band edges alone. There is no spin–orbit coupling, and no vibration or temperature. Neighbours are listed out to 2.37 Å, or to 1.22 times the nearest one's distance if that is more.", "known_errors": "Against measured intrinsic, I2 and single Shockley faults in 20 semiconductors, the median error was 10% (6 mJ/m²) in r²SCAN, 11% in HSE06, 18% in PBEsol and 29% in LDA. r²SCAN missed by a factor of 1.7 to 4.6 in ZnO, where it was low, and in GaN, InN, BeO, ZnS and ZnSe, where it was high. Other stackings' energies weren't checked. Cells half as long again moved 14 faults' energies by 1.2 mJ/m² (0.5%) on average, and at most by 9 (2.5%). The effect of strain or of carriers hasn't been checked against measurements.", "fault_energy_mJ_per_m2": {"r2SCAN": 46.6, "HSE06": 61.1, "PBEsol": 39.7, "LDA": 38.4}, "agreement": "The methods agree on the sign. They span 22.7, or 49% of their mean size.", "band_edges": {"about": "These are one-electron levels of the repeated cell, with no exciton. Each shift is from the perfect crystal's edge, aligned by the atoms' potentials midway between faults, and a narrowing over the gap means that the bands overlap. r²SCAN looked for the edges at the crystal's valleys and along lines of the plane's zone, and the other functionals took its best k-points, which are in the cell's first two reciprocal vectors. A share is a level's within 6 Å of a fault's middle, where 28% of the atoms lie. A level that the fault binds weakly or repels depends on the faults' spacing, and on the field that their steps of potential leave between them. A shift away from the gap comes from the repetition, and a lone fault has none. Against 12 measured falls of an exciton's energy at stacking faults, HSE06's narrowing had a median error of 23% (0.03 eV). It was within 15% for six of seven faults in 4H-SiC and 78% too large for the (4,1) fault, and 31 to 52% too small in GaN, ZnO and GaAs. Other boundaries' levels weren't checked. Cells half as long again moved five narrowings by 0.02 eV (14%) on average, and more than doubled 3C-SiC's, which is polar.", "HSE06": {"perfect_gap_eV": 3.307, "narrowing_eV": 0.046, "last_filled_level": {"shift_eV": 0.02, "share_near_a_fault": 0.31, "k_in_the_plane": [0.0, 0.0]}, "first_empty_level": {"shift_eV": -0.026, "share_near_a_fault": 0.36, "k_in_the_plane": [0.0, 0.0]}}, "r2SCAN": {"perfect_gap_eV": 2.44, "narrowing_eV": 0.042, "last_filled_level": {"shift_eV": 0.019, "share_near_a_fault": 0.31, "k_in_the_plane": [0.0, 0.0]}, "first_empty_level": {"shift_eV": -0.024, "share_near_a_fault": 0.34, "k_in_the_plane": [0.0, 0.0]}}, "TASK": {"perfect_gap_eV": 3.169, "narrowing_eV": 0.055, "last_filled_level": {"shift_eV": 0.024, "share_near_a_fault": 0.33, "k_in_the_plane": [0.0, 0.0]}, "first_empty_level": {"shift_eV": -0.03, "share_near_a_fault": 0.37, "k_in_the_plane": [0.0, 0.0]}}, "agreement_on_the_narrowing": "The methods agree on the sign. They span 0.013, or 27% of their mean size."}, "rise_in_an_electron's_potential_energy_across_the_fault_towards_the_cation_face_eV": {"r2SCAN": -0.132, "HSE06": -0.142, "PBEsol": -0.122, "LDA": -0.118}, "at_the_fault_r2SCAN": {"energy_for_each_cell_of_the_plane_meV": 24.5, "area_of_that_cell_ang2": 8.43, "on_the_coarser_mesh_mJ_per_m2": 46.7, "expansion_along_the_normal_ang": 0.006, "layers_by_cubic_or_hexagonal_stacking": "hhhhhhhhcchhhhhhhh", "nearest_inequivalent_atoms": [{"element": "Ga", "height_ang": -4.9, "stacking": "hexagonal", "neighbours_ang": "3 N at 1.923, 1 N at 1.945", "bader_charge_e": 1.68}, {"element": "N", "height_ang": -2.95, "stacking": "hexagonal", "neighbours_ang": "3 Ga at 1.922, 1 Ga at 1.945", "bader_charge_e": -1.67}, {"element": "Ga", "height_ang": -2.28, "stacking": "cubic", "neighbours_ang": "3 N at 1.922, 1 N at 1.946", "bader_charge_e": 1.67}, {"element": "N", "height_ang": -0.34, "stacking": "cubic", "neighbours_ang": "3 Ga at 1.923, 1 Ga at 1.946", "bader_charge_e": -1.66}, {"element": "Ga", "height_ang": 0.34, "stacking": "cubic", "neighbours_ang": "3 N at 1.923, 1 N at 1.946", "bader_charge_e": 1.67}, {"element": "N", "height_ang": 2.28, "stacking": "cubic", "neighbours_ang": "3 Ga at 1.923, 1 Ga at 1.946", "bader_charge_e": -1.67}, {"element": "Ga", "height_ang": 2.96, "stacking": "hexagonal", "neighbours_ang": "3 N at 1.923, 1 N at 1.945", "bader_charge_e": 1.67}, {"element": "N", "height_ang": 4.9, "stacking": "hexagonal", "neighbours_ang": "3 Ga at 1.923, 1 Ga at 1.945", "bader_charge_e": -1.68}]}, "perfect_crystal_r2SCAN": {"space_group": "P6_3mc (186)", "unstrained_cell_to_which_the_indices_refer": {"a_ang": 3.184, "b_ang": 3.184, "c_ang": 5.184, "alpha": 90.0, "beta": 90.0, "gamma": 120.0}, "bulk_modulus_at_fixed_shape_and_sites_GPa": 197, "unstrained_gap_eV": 2.37, "stress_xx_yy_zz_GPa_tension_positive": [-9.7, -9.7, 0.0], "atoms": [{"element": "N", "neighbours_ang": "3 Ga at 1.922, 1 Ga at 1.945", "bader_charge_e": -1.68}, {"element": "Ga", "neighbours_ang": "3 N at 1.922, 1 N at 1.945", "bader_charge_e": 1.68}]}, "structure_r2SCAN": {"space_group": "R3m (160)", "cell_ang": [[3.12, 0.0, 0.0], [1.56, 2.702, 0.0], [-1.56, -0.901, 47.112]], "atoms_ang": ["Ga 0.000 0.000 -0.003", "N 0.000 0.000 1.942", "Ga 3.120 1.801 2.614", "N 3.120 1.801 4.559", "Ga 0.000 0.000 5.232", "N 0.000 0.000 7.176", "Ga 3.120 1.801 7.849", "N 3.120 1.801 9.794", "Ga 0.000 0.000 10.466", "N 0.000 0.000 12.411", "Ga 3.120 1.801 13.083", "N 3.120 1.801 15.028", "Ga 0.000 0.000 15.700", "N 0.000 0.000 17.645", "Ga 3.120 1.801 18.317", "N 3.120 1.801 20.262", "Ga 0.000 0.000 20.933", "N 0.000 0.000 22.880", "Ga 1.560 0.901 23.552", "N 1.560 0.901 25.499", "Ga 3.120 1.801 26.172", "N 3.120 1.801 28.117", "Ga 1.560 0.901 28.790", "N 1.560 0.901 30.734", "Ga 3.120 1.801 31.407", "N 3.120 1.801 33.351", "Ga 1.560 0.901 34.024", "N 1.560 0.901 35.969", "Ga 3.120 1.801 36.641", "N 3.120 1.801 38.586", "Ga 1.560 0.901 39.258", "N 1.560 0.901 41.203", "Ga 3.120 1.801 41.875", "N 3.120 1.801 43.820", "Ga 1.560 0.901 44.492", "N 1.560 0.901 46.437"]}, "run_times": ["r²SCAN relaxation of the perfect crystal, in the DFT code (4 atoms): 12 s on 8 vCPUs (AMD EPYC).", "r²SCAN relaxation of a fault, with single points of it and of the perfect crystal, in the DFT code (36 atoms): 163 s on 16 vCPUs (AMD EPYC).", "HSE06 single points on r²SCAN's structures, in the DFT code (36 atoms): 30 s on one H100.", "PBEsol search for the perfect crystal's volume, in the DFT code (4 atoms): 4 s on 8 vCPUs (AMD EPYC).", "PBEsol single points on r²SCAN's structures, in the DFT code (36 atoms): 74 s on 16 vCPUs (AMD EPYC).", "LDA search for the perfect crystal's volume, in the DFT code (4 atoms): 4 s on 8 vCPUs (AMD EPYC).", "LDA single points on r²SCAN's structures, in the DFT code (36 atoms): 70 s on 16 vCPUs (AMD EPYC).", "TASK single points on r²SCAN's structures, in the DFT code (36 atoms): 122 s on 16 vCPUs (AMD EPYC)."]}